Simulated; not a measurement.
{"formula": "Ta3N5", "space_group": "Cmcm", "property": "a dopant's or impurity's charge states, levels and formation energy", "of": {"defect": "Ba on Ta's site", "site": ["Ta", "4c", 0, 0.1966, 0.25]}, "series": ["Guests on Ta's site in Ta3N5 (Cmcm)", "Ba on Ta's site in different crystals"], "results": {"r²SCAN": {"method": {"name": "r²SCAN supercell at one k-point, searched from several starting structures in PBEsol, corrected for its size, and set against HSE06's band edges, with the energies of the states that are stable or nearly so from a larger supercell of 160 atoms", "program": "VASP 6.6.1 for the supercells and the alignment of the band edges, and our DFT code for the host's permittivities, gap in HSE06 and competing phases, with our own scripts for the search, the relaxations and the size correction", "known_error": "As it's run here, against 16 measured levels of s and p elements on a site (12 in Si or Ge), this method was 0.09 eV off on average, or 7% of the gap (34% at worst), where guessing mid-gap is 31% off. That passed our mark. It gave no value for 2 more. The tests of the method as it's run here weren't blind: the calculation, and our rules for which values count, were refined after results on those cases had been seen, though nothing was fitted to them. Formation energies were checked only for 8 interstitial 3d metals in Si, and were 0.43 eV (16%) from measured ones on average, and mostly too low.", "formation_energies": "They are VASP's, all lowered by 0.20 eV, which is our DFT code's difference from it on single points at a charge of +1, each with its own elements. That is because VASP's PAW files here are lighter. At a charge of −3 the shifted energy still lies about 0.16 eV below our DFT code's."}, "values": {"host_band_gap_in_HSE06_eV": 2.27, "stable_charges": [1, -1, -3], "transition_levels": [{"charges": "+1/-1", "above_valence_band_eV": 1.15, "below_conduction_band_eV": 1.12}, {"charges": "-1/-3", "above_valence_band_eV": 1.17, "below_conduction_band_eV": 1.1}], "formation_energy_with_fermi_level_at_valence_band_top_eV": {"+1": 5.24, "0": 7.35, "-1": 7.55, "-3": 9.88}, "formation_energy_with_fermi_level_in_mid_gap_eV": 6.37, "growth_for_these_energies": {"chemical_potentials_from_elements_at_0_K_eV": {"Ba": -1.71, "Ta": -1.74}, "in_equilibrium_with": ["solid BaTa₂N₄ from the Materials Project", "solid Ta₃N₄ (structure from our own calculations)"]}}, "bader_charges": {"method": "Bader's partition of r²SCAN's density in our DFT code, on VASP's structures and spins, in units of e. They are usually much smaller than formal charges.", "by_the_cell's_charge": {"+1": {"guest": 1.51, "atom_that_it_replaces": 2.73, "nearest_neighbours": [{"element": "N", "count": 6, "mean_charge": -1.42, "in_the_perfect_crystal": -1.63}]}, "−1": {"guest": 1.45, "atom_that_it_replaces": 2.73, "nearest_neighbours": [{"element": "N", "count": 4, "mean_charge": -1.44, "in_the_perfect_crystal": -1.59}]}, "−3": {"guest": 1.39, "atom_that_it_replaces": 2.73, "nearest_neighbours": [{"element": "N", "count": 5, "mean_charge": -1.56, "in_the_perfect_crystal": -1.58}]}}}, "second_code": {"method": "Our DFT code repeated the stable states in r²SCAN as single points on VASP's structures and spins, with its own PAW files and its own energies of the elements. It then searched each for a lower electronic state, with the spin free and the atoms held. The structures, the band edges, any change in a larger supercell and any hydrogen-like estimate are taken from the first calculation, so those aren't checked.", "levels_above_valence_band": {"(+1/−1)": {"VASP_eV": 1.15, "dft_eV": 1.2, "difference_as_percent_of_the_gap": 2.0}, "(−1/−3)": {"VASP_eV": 1.17, "dft_eV": 1.2, "difference_as_percent_of_the_gap": 1.5}}, "formation_energy_from_the_elements_in_mid_gap": {"VASP_eV": 6.6, "dft_eV": 6.41, "difference_as_percent": -3.0}, "search_by_charge": {"+1": "It found no state more than 0.05 eV lower.", "−1": "It found no state more than 0.05 eV lower.", "−3": "It found no state more than 0.05 eV lower."}}}, "HSE06": {"method": {"name": "HSE06 supercell at one k-point, with the atoms relaxed from where r²SCAN left them after a search in PBEsol, and corrected for its size, with r²SCAN's changes of energy in a larger supercell of 160 atoms", "program": "Our DFT code, after the semilocal runs in VASP 6.6.1, with our own scripts for the search, the relaxations and the size correction", "known_error": "As it's run here, against 18 measured levels of s and p elements on a site (13 in Si or Ge), this method was 0.08 eV off on average, or 9% of the gap (36% at worst), and mostly too high, where guessing mid-gap is 32% off. That passed our mark. The tests of the method as it's run here weren't blind: the calculation, and our rules for which values count, were refined after results on those cases had been seen, though nothing was fitted to them."}, "values": {"host_band_gap_eV": 2.27, "stable_charges": [1, -3], "further_charges_may_be_stable": true, "transition_levels": [{"charges": "+1/-3", "above_valence_band_eV": 1.35, "below_conduction_band_eV": 0.92}]}}, "DD-RSH-CAM": {"method": {"name": "DD-RSH-CAM supercell at one k-point, with the atoms relaxed from where r²SCAN left them after a search in PBEsol, and corrected for its size, with r²SCAN's changes of energy in a larger supercell of 160 atoms", "program": "Our DFT code, after the semilocal runs in VASP 6.6.1, with our own scripts for the search, the relaxations and the size correction", "known_error": "As it's run here, against 16 measured levels of s and p elements on a site (13 in Si or Ge), this method was 0.10 eV off on average, or 10% of the gap (42% at worst), and mostly too high, where guessing mid-gap is 31% off. That passed our mark. It gave no value for 2 more. The tests of the method as it's run here weren't blind: the calculation, and our rules for which values count, were refined after results on those cases had been seen, though nothing was fitted to them."}, "values": {"host_band_gap_eV": 2.31, "stable_charges": [1, -3], "further_charges_may_be_stable": true, "transition_levels": [{"charges": "+1/-3", "above_valence_band_eV": 1.42, "below_conduction_band_eV": 0.89}]}}}, "agreement": "The functionals r²SCAN, HSE06 and DD-RSH-CAM agree that this defect can turn positive (a donor level) or negative (an acceptor level), but not on its charges: in r²SCAN it is stable at a charge of +1, −1 and −3; in HSE06 and DD-RSH-CAM at +1 and −3. A level counts here however deep it is, and needn't dope the crystal. Further charges may be stable in HSE06 and DD-RSH-CAM. The one level that can be compared is (+1/−3): HSE06 and DD-RSH-CAM put it 59% and 61% of the way up their gaps, and differ by 2% of the gap. These results aren't independent: the hybrids start from r²SCAN's structures and spins, or from each other's, and try no other charge, and r²SCAN takes HSE06's band edges.", "formation_energy_from_the_elements_in_mid_gap": {"about": "The guest comes from its element at 0 K, and any atom that it replaces returns to its own, so no compound limits their chemical potentials. The Fermi level is in the middle of HSE06's gap, and each method has its own lowest charge there. The elements have r²SCAN's structures and magnetic orders in each method, but for weak moments and moves worth under 0.05 eV, and any change that r²SCAN found in a larger supercell is added in each. Unless it's noted otherwise, the r²SCAN and rev-vdW-DF2 values are VASP's, shifted by our DFT code's difference from it on single points in r²SCAN. The HSE06 value comes from the same code and supercells as its levels, with no dispersion forces. The rev-vdW-DF2 value comes from single points in VASP on r²SCAN's structures and spins, at each charge within 0.5 eV of the lowest in r²SCAN. HSE06's and rev-vdW-DF2's formation energies haven't been checked against measurements. The charge in mid-gap is +1 in r²SCAN, +1 in HSE06, −3 in rev-vdW-DF2. HSE06's value rests on elemental Ta, and a hybrid is poorly suited to a metal with partly filled d bands.", "r²SCAN": {"program": "VASP, shifted towards our DFT code", "charge": 1, "energy_eV": 6.41}, "HSE06": {"program": "our DFT code", "charge": 1, "energy_eV": 6.24, "by_charge_with_fermi_level_at_valence_band_top_eV": {"+1": 5.1, "−3": 10.5}}, "rev-vdW-DF2": {"program": "VASP, shifted towards our DFT code", "charge": -3, "energy_eV": 5.65}, "agreement": {"on_the_sign": "they agree", "spread_eV": 0.76, "spread_as_percent_of_the_mean_size": 12}}, "explaining_quantities": {"about": "These are for the first supercell, and the charges that came out stable, except those whose energy is only an estimate. Each functional relaxes from the last one's structure, and stops once it's predicted to gain under 8 meV more (16 in r²SCAN, after its first step), so distances may be a few hundredths of an Å off its own minimum, or still the last one's. One k-point can split bonds that should be equal, by as much as 6% for a soft centre in a narrow gap, and so a splitting of that size doesn't show a real distortion. A guest's move off its site may be false too. Orbitals are Kohn–Sham ones at the supercell's one k-point, which misses the band edges, and count from that functional's own valence-band top with no correction for the cell's charge, so they aren't transition levels. The nearest atoms needn't all be bonded.", "host_band_edges_on_r²SCAN's_structure_with_the_mean_potentials_aligned": {"r²SCAN": {"valence_band_top_eV": 0.0, "conduction_band_bottom_eV": 1.58}, "HSE06": {"valence_band_top_eV": -0.42, "conduction_band_bottom_eV": 1.85}}, "host_static_permittivity_in_r²SCAN_principal_values": [33.6, 38.1, 57.0], "r²SCAN": {"moments_and_shares": "within VASP's atomic spheres", "nearest_atoms_of_the_replaced_atom_Å": {"N": [2.04, 2.05, 2.05, 2.06, 2.14, 2.14]}, "by_charge": {"+1": {"nearest_atoms_Å": {"N": [2.61, 2.61, 2.63, 2.63, 2.79, 2.79]}, "guest_off_its_site_Å": 0.85, "largest_move_of_a_host_atom_Å": 1.1, "the_cell's_moment_μB": 0, "highest_filled_orbital": {"eV": 0.19, "percent_on_the_guest": 1}, "lowest_empty_orbital": {"eV": 1.97, "percent_on_the_guest": 0}}, "-1": {"nearest_atoms_Å": {"N": [2.41, 2.54, 2.55, 2.88, 3.08, 3.08]}, "guest_off_its_site_Å": 1.8, "largest_move_of_a_host_atom_Å": 1.09, "the_cell's_moment_μB": 0, "highest_filled_orbital": {"eV": 0.26, "percent_on_the_guest": 2}, "lowest_empty_orbital": {"eV": 2.07, "percent_on_the_guest": 0}}, "-3": {"nearest_atoms_Å": {"N": [2.42, 2.42, 2.57, 2.82, 2.82, 3.01, 3.01]}, "guest_off_its_site_Å": 2.03, "largest_move_of_a_host_atom_Å": 0.46, "the_cell's_moment_μB": 0, "highest_filled_orbital": {"eV": -0.19, "percent_on_the_guest": 0}, "lowest_empty_orbital": {"eV": 2.14, "percent_on_the_guest": 0}}}}, "HSE06": {"moments_and_shares": "Hirshfeld's and Voronoi's, in our DFT code", "nearest_atoms_of_the_replaced_atom_Å": {"N": [2.04, 2.05, 2.05, 2.06, 2.14, 2.14]}, "by_charge": {"+1": {"nearest_atoms_Å": {"N": [2.62, 2.63, 2.64, 2.64, 2.76, 2.76]}, "guest_off_its_site_Å": 0.8, "largest_move_of_a_host_atom_Å": 1.11, "the_cell's_moment_μB": 0, "highest_filled_orbital": {"eV": 0.19, "percent_on_the_guest": 1}, "lowest_empty_orbital": {"eV": 2.68, "percent_on_the_guest": 0}}, "-3": {"nearest_atoms_Å": {"N": [2.41, 2.42, 2.58, 2.8, 2.81, 3.01, 3.02]}, "guest_off_its_site_Å": 2.03, "largest_move_of_a_host_atom_Å": 0.45, "the_cell's_moment_μB": 0, "highest_filled_orbital": {"eV": -0.21, "percent_on_the_guest": 1}, "lowest_empty_orbital": {"eV": 2.86, "percent_on_the_guest": 1}}}}, "DD-RSH-CAM": {"moments_and_shares": "Hirshfeld's and Voronoi's, in our DFT code", "nearest_atoms_of_the_replaced_atom_Å": {"N": [2.04, 2.05, 2.05, 2.06, 2.14, 2.14]}, "by_charge": {"+1": {"nearest_atoms_Å": {"N": [2.62, 2.63, 2.64, 2.65, 2.76, 2.76]}, "guest_off_its_site_Å": 0.8, "largest_move_of_a_host_atom_Å": 1.11, "the_cell's_moment_μB": 0, "highest_filled_orbital": {"eV": 0.23, "percent_on_the_guest": 1}, "lowest_empty_orbital": {"eV": 2.71, "percent_on_the_guest": 0}}, "-3": {"nearest_atoms_Å": {"N": [2.41, 2.42, 2.57, 2.81, 2.82, 3.02]}, "guest_off_its_site_Å": 2.02, "largest_move_of_a_host_atom_Å": 0.46, "the_cell's_moment_μB": 0, "highest_filled_orbital": {"eV": -0.23, "percent_on_the_guest": 1}, "lowest_empty_orbital": {"eV": 2.9, "percent_on_the_guest": 1}}}}}, "structure": {"host": {"relaxed_in": "r²SCAN", "relaxed_by": "our DFT code", "cell": {"a": 3.872, "b": 10.262, "c": 10.298}, "sites": [["Ta", "4c", 0, 0.1966, 0.25], ["Ta", "8f", 0, 0.1334, 0.56], ["N", "4c", 0, 0.763, 0.25], ["N", "8f", 0, 0.047, 0.1187], ["N", "8f", 0, 0.3079, 0.0741]], "starting_structure": "a measured one from the Crystallography Open Database"}, "defect_in_r²SCAN": {"supercell_vectors_Å": [[0.0, -10.262, 0.0], [0.0, 0.0, 10.298], [-9.681, -5.131, 0.0]], "the_16_nearest_atoms_from_the_guest_by_charge_Å": {"+1": [["N", 0.03, -1.11, -2.36], ["N", 0.02, -1.11, 2.37], ["N", 2.04, 1.65, 0.0], ["N", -2.03, 1.67, 0.0], ["N", 0.01, 1.97, 1.97], ["N", 0.01, 1.96, -1.98], ["Ta", 0.0, 0.6, 3.36], ["Ta", 0.0, 0.59, -3.37], ["Ta", 0.02, -2.99, 1.97], ["Ta", 0.02, -2.99, -1.98], ["N", 0.01, -3.66, 0.0], ["Ta", -1.95, 2.56, -1.88], ["Ta", -1.95, 2.57, 1.87], ["Ta", 1.97, 2.56, 1.88], ["Ta", 1.97, 2.56, -1.88], ["Ta", -3.87, 0.86, 0.0]], "-1": [["N", 1.54, -0.32, 1.82], ["N", 1.39, -0.65, -2.03], ["N", -1.01, 2.33, 0.28], ["N", -2.67, -0.16, -1.06], ["N", -2.63, -0.16, 1.59], ["N", -0.78, -2.59, -1.49], ["N", 1.13, 2.42, -1.67], ["Ta", -2.83, 1.46, 0.31], ["Ta", 1.23, -2.54, -1.69], ["N", -0.72, -2.55, 2.05], ["N", 1.19, -3.16, 0.28], ["Ta", 1.24, -2.09, 2.43], ["N", -0.8, 1.3, -3.09], ["Ta", 1.2, 1.0, -3.08], ["Ta", -0.77, 3.08, -1.6], ["N", 1.15, 2.53, 2.24]], "-3": [["N", 1.86, -0.21, 1.54], ["N", 1.86, -0.21, -1.54], ["N", -0.78, 2.45, 0.0], ["N", -2.48, -0.06, 1.33], ["N", -2.49, -0.06, -1.34], ["N", -0.46, -2.4, 1.75], ["N", -0.46, -2.4, -1.76], ["Ta", -2.62, 1.59, 0.0], ["Ta", 1.54, -2.01, 2.1], ["Ta", 1.54, -2.0, -2.1], ["N", 1.46, -3.02, 0.0], ["N", 1.42, 2.63, 1.95], ["N", 1.42, 2.63, -1.96], ["Ta", 1.51, 0.77, 3.15], ["Ta", 1.51, 0.77, -3.16], ["N", -0.48, 1.36, 3.28]]}}}, "notes": {"on all the methods": ["Charges from +1 to −3 were calculated, in a supercell of 80 atoms whose images lie 10.3 Å apart. There, at one mean-value k-point, away from Γ, VASP relaxed 135 defect structures with PBEsol, and then, with r²SCAN, the best at each charge that the defect held. A relaxation stops, often at its first step in the second functional, once it is predicted to gain under 4 meV more in the first or 8 meV in the second (16 after its first step), and that gain is counted. One that runs out of steps may have up to 50 meV left. The size correction (after Kumagai and Oba) uses a static permittivity of 34 to 57 by axis. Of the structures in PBEsol, 48 began from random distortions on the reported site, at charges of +1, 0, −1 and −3. Where PBEsol left other forms near the best there, the lowest few were relaxed in r²SCAN too. Last, one in PBEsol began from the best structure of a nearby charge, which led to a lower state at a charge of −1. That stage, with its finds carried to nearby charges, lowered the first supercell's own state by 0.07 eV at −1. Since the first supercell's size can decide between close structures, four more of them, at charges of +1 and −1, were relaxed in r²SCAN in a larger one too. For the charge +1 such a structure lies 0.30 eV (13% of HSE06's gap) below the earlier choice there, and 1.01 eV above it in the first supercell. It takes that one's place in both cells. A structure that was replaced didn't go on to the hybrids, in which it could be the lower. Each of two sites of Ta had its own search through the charges. The numbers here are for the site Ta1, on which the defect costs least in PBEsol at a charge of −3.", "The levels on the other site are only for information, and are from r²SCAN's energies in the first supercell, counted from HSE06's valence-band top. On Ta2 it costs 0.31 eV more in mid-gap, and has (+3/−1) at 1.10 eV; (−1/−3) at 1.92 eV.", "At a charge of −3 it has moved so far that it is really an interstitial beside a vacancy.", "At a charge of 0 the larger supercell changed the energy by far more than is usual, so the two cells may have relaxed to different structures, and the energies and levels there are less sure.", "Only the nearest neighbours are listed, so longer bonds may be left out.", "An element's sites are numbered in the order in which the structure lists them.", "Every value leaves out spin–orbit coupling, which in r²SCAN hardly changes the host's gap.", "The host was relaxed with its symmetry kept. On a coarser k-mesh that both codes took, VASP's gap with the supercell's PAW files differs from our DFT code's in HSE06 by −0.074 eV (−3.2%), and in DD-RSH-CAM by −0.147 eV (−6.4%). The conduction-band bottom is set by our DFT code's gap, so depths below it from VASP's cells would change by as much against VASP's own.", "DD-RSH-CAM's share of exact exchange comes from the electronic permittivity in r²SCAN, and wasn't made self-consistent. Fitted to the screening in the random-phase approximation on r²SCAN's bands, its inverse range is 1.43 Å⁻¹.", "The search can still miss a lower structure. In 91 settled defects of a random sample, twelve further random starting structures at each charge that they held lowered the least energy at some Fermi level by over 0.1 eV in 11, in r²SCAN's first supercell. The median of those falls was 0.4 eV (17% of the gap), and the largest 1.9 eV. Counting unstable charges too, 27 of 424 states fell by over 0.1 eV. This record's values include no such further random structures.", "At a charge of −1, the search's last stage replaced its earlier state, for a gain of under 0.5 eV. That earlier state could still be the lower in a larger supercell or a hybrid.", "To scale any error here, 0.1 eV is 4.4% of this crystal's gap in HSE06. The tests and other runs of ours that the methods' notes cite mostly used earlier builds of the programs."], "on r²SCAN": ["Aligned by the mean electrostatic potential, HSE06's valence-band top lies 0.42 eV below r²SCAN's, and its conduction-band bottom 0.26 eV above r²SCAN's, whose gap is 1.58 eV with the supercell's settings. Unless it is said below, a deep level stays put while those edges move, so its depth changes by that edge's shift.", "With r²SCAN, VASP also relaxed the states that are stable or nearly so in a larger supercell, of 160 atoms whose images lie 12.9 Å apart, and corrected them likewise. That changed their energies by −0.15 eV at +1, +1.30 eV at 0, +0.12 eV at −1 and +0.05 eV at −3. The results include those changes, while the structures are the first cell's. Any other charge takes the change of the nearest one that was repeated, or of that one's earlier structure where the larger cell chose another. Counting from the valence-band top, and with the structures that the larger cell chose, the first cell alone gave (+1/0) at 0.66 eV; (0/−3) at 1.26 eV. A still larger cell might move (+1/−1) and the formation energy by up to as much again, either way.", "The level (+1/−1) takes more than one electron at once (negative U), and there the charge 0 lies 0.96 eV higher. The level (−1/−3) takes more than one electron at once (negative U), and there the charge −2 lies 1.12 eV higher with its hole self-trapped (and its self-interaction taken out).", "At a charge of −3, it has 5 N at 2.42 to 2.82 Å, where Ta had 6 N at 2.05 to 2.14 Å (of which 3 N are now 3.57 to 4.20 Å away), and lies 2.0 Å off the site. At a charge of −1, it has 4 N at 2.41 to 2.88 Å, where Ta had 6 N at 2.05 to 2.14 Å (of which 3 N are now 3.15 to 3.88 Å away), and lies 1.8 Å off the site, and one N atom has moved 1.1 Å away from the defect's site, and two N have formed a bond of 1.48 Å. At a charge of +1, it has 6 N at 2.61 to 2.79 Å, where Ta had 6 N at 2.05 to 2.14 Å, and lies 0.8 Å off the site, and 2 N atoms have moved 1.1 Å away from the defect's site, and two N have formed a bond of 1.46 Å.", "By these energies the crystal can't form from N₂ at 1000 K and 1 bar (−1.03 eV for N), so the growth that needs the least of that gas is taken, whether or not it is the best.", "These further numbers aren't settled. The distortion that traps the hole costs 0.66 eV, so that its light would peak at 1.56 eV.", "With the Fermi level at the valence-band top, the formation energy is 9.83 eV at a charge of −2. By these runs that charge is never stable.", "The supercell's shape and volume were held, and the strain around this Ba reaches its images, so the formation energies may be too high or too low.", "The chemical potentials rest on energies at 0 K in r²SCAN, by our DFT code, of the elements, the host and any competing phases, each relaxed within its symmetry and searched for lower magnetic states in small cells. Those phases were picked from lists of known and predicted crystals by earlier calculations and learned potentials' estimates, so one may have been missed. Unmeasured cells that seem to be only the host with a little of the guest weren't counted.", "The potentials depend on a compound of which our lists have no measured structure. If it isn't really so stable, the defect would usually cost less.", "This Ba has no valence electron left to give once the defect's charge is −3, so at −1 and +1 the further holes are on the host's atoms."], "on HSE06": ["Our DFT code then relaxed the perfect cell and five of the defect's structures in HSE06, on the same lattice. The perfect cell's atoms moved by up to 0.01 Å, which gained 0.03 eV, and the defect's structures were given the same moves beforehand. The valence-band top and the gap of 2.27 eV are HSE06's by our DFT code for the crystal's own cell, whose atoms were relaxed likewise, but on a k-mesh and with its symmetry kept. That hardly changed the gap.", "At each structure's end our DFT code searched for a lower electronic state, with the net spin free. The atoms were held in that search, so it can miss a state that is lower only once they have moved. For the states that count it found none more than 0.03 eV lower.", "With r²SCAN, VASP also relaxed the states that are stable or nearly so in a larger supercell, of 160 atoms whose images lie 12.9 Å apart, and corrected them likewise. That changed their energies by −0.15 eV at +1, +1.30 eV at 0, +0.12 eV at −1 and +0.05 eV at −3. HSE06 wasn't run in that cell, and its energies at those charges are given the same changes. A still larger cell might move a level by up to as much again, either way. Any other charge takes the change of the nearest one that was repeated, or of that one's earlier structure where the larger cell chose another.", "As the Fermi level rises through the gap, the defect's charge goes from +1 to −3. (+1/−3) lies 1.35 eV above the valence-band top and 0.92 eV below the conduction-band bottom. It takes more than one electron at once (negative U), and there the charge 0 lies 0.85 eV higher, −1 lies 0.00 eV higher and −2 lies 1.11 eV higher.", "Counting from the valence-band top, the study from r²SCAN's energies, in the same gap, has (+1/−1) at 1.15 eV; (−1/−3) at 1.17 eV.", "At a charge of −3, it has 5 N at 2.41 to 2.81 Å, where Ta had 6 N at 2.05 to 2.14 Å (of which 3 N are now 3.57 to 4.24 Å away), and lies 2.0 Å off the site. At a charge of +1, it has 6 N at 2.62 to 2.76 Å, where Ta had 6 N at 2.05 to 2.14 Å, and lies 0.8 Å off the site, and 2 N atoms have moved 1.1 Å away from the defect's site, and two N have formed a bond of 1.44 Å.", "At a charge of −1 it can rearrange, but the best such structure that was found misses being stable by 0.00 eV where it comes nearest: it has 4 N at 2.40 to 2.87 Å, where Ta had 6 N at 2.05 to 2.14 Å (of which 3 N are now 3.15 to 3.91 Å away), and lies 1.8 Å off the site, and one N atom has moved 1.1 Å away from the defect's site, and two N have formed a bond of 1.46 Å.", "The defect's own relaxation in HSE06 gained 0.02 eV at +1, 0.09 eV at 0, 0.03 eV at −1, 0.04 eV at −2 and 0.02 eV at −3.", "This Ba has no valence electron left to give once the defect's charge is −3, so at +1 the further holes are on the host's atoms."], "on DD-RSH-CAM": ["Our DFT code then relaxed the perfect cell and five of the defect's structures in DD-RSH-CAM, on the same lattice. The perfect cell's atoms moved by up to 0.01 Å, which gained 0.04 eV, and the defect's structures were given the same moves beforehand. The valence-band top and the gap of 2.31 eV are DD-RSH-CAM's by our DFT code for the crystal's own cell, whose atoms were relaxed likewise, but on a k-mesh and with its symmetry kept. That widened the gap by 0.01 eV. DD-RSH-CAM's share of exact exchange falls from 100% at short range to 11% at long range, which is the inverse of the crystal's electronic permittivity, and is half way between at 0.3 Å. Where a band edge is made of d levels whose shell isn't full, DD-RSH-CAM's gap can be far too wide: by 1 to 3 eV in the monoxides from MnO to NiO (Liu et al., 2020, J. Phys.: Condens. Matter 32, 015502). In our tests it is 0.7 eV too wide in TiO₂, whose shell is empty, and in LiCoO₂, whose cobalt has no moment, it is 6.5 eV where HSE06 gives 4.2.", "At each structure's end our DFT code searched for a lower electronic state, with the net spin free. The atoms were held in that search, so it can miss a state that is lower only once they have moved. For the states that count it found none more than 0.03 eV lower.", "With r²SCAN, VASP also relaxed the states that are stable or nearly so in a larger supercell, of 160 atoms whose images lie 12.9 Å apart, and corrected them likewise. That changed their energies by −0.15 eV at +1, +1.30 eV at 0, +0.12 eV at −1 and +0.05 eV at −3. DD-RSH-CAM wasn't run in that cell, and its energies at those charges are given the same changes. A still larger cell might move a level by up to as much again, either way. Any other charge takes the change of the nearest one that was repeated, or of that one's earlier structure where the larger cell chose another.", "As the Fermi level rises through the gap, the defect's charge goes from +1 to −3. (+1/−3) lies 1.42 eV above the valence-band top and 0.89 eV below the conduction-band bottom. It takes more than one electron at once (negative U), and there the charge 0 lies 0.79 eV higher, −1 lies 0.01 eV higher and −2 lies 1.06 eV higher.", "Counting from the valence-band top, the study from r²SCAN's energies, in HSE06's gap of 2.3 eV, has (+1/−1) at 1.15 eV; (−1/−3) at 1.17 eV. That puts (+1/−1) 1.12 eV and (−1/−3) 1.11 eV below HSE06's conduction-band bottom.", "At a charge of −3, it has 5 N at 2.41 to 2.82 Å, where Ta had 6 N at 2.05 to 2.14 Å (of which 3 N are now 3.57 to 4.24 Å away), and lies 2.0 Å off the site. At a charge of +1, it has 6 N at 2.62 to 2.76 Å, where Ta had 6 N at 2.05 to 2.14 Å, and lies 0.8 Å off the site, and 2 N atoms have moved 1.1 Å away from the defect's site, and two N have formed a bond of 1.44 Å.", "At a charge of −1 it can rearrange, but the best such structure that was found misses being stable by 0.01 eV where it comes nearest: it has 4 N at 2.40 to 2.88 Å, where Ta had 6 N at 2.05 to 2.14 Å (of which 3 N are now 3.15 to 3.91 Å away), and lies 1.8 Å off the site, and one N atom has moved 1.1 Å away from the defect's site, and two N have formed a bond of 1.46 Å.", "The defect's own relaxation in DD-RSH-CAM gained 0.03 eV at +1, 0.11 eV at 0, 0.03 eV at −1, 0.04 eV at −2 and 0.03 eV at −3.", "This Ba has no valence electron left to give once the defect's charge is −3, so at +1 the further holes are on the host's atoms."]}, "run_times": ["HSE06 single point, with a search for lower states, in our DFT code (80 atoms): 618 s on 8 vCPUs (AMD EPYC).", "HSE06 relaxation, with a search for lower states, in our DFT code, 6 runs (80 atoms): 414 to 2,910 s each on 8 vCPUs (AMD EPYC, Intel Xeon).", "HSE06 band edges of the host in our DFT code (16 atoms): 33 s on 16 vCPUs (AMD EPYC).", "HSE06 relaxation of the host's own cell in our DFT code (16 atoms): 104 s on 8 vCPUs (AMD EPYC).", "HSE06 band edges of the host in our DFT code (16 atoms): 78 s on 8 vCPUs (AMD EPYC).", "DD-RSH-CAM single point, with a search for lower states, in our DFT code (80 atoms): 937 s on 8 vCPUs (AMD EPYC).", "DD-RSH-CAM relaxation, with a search for lower states, in our DFT code, 6 runs (80 atoms): 778 to 3,941 s each on 8 vCPUs (AMD EPYC, Intel Xeon).", "DD-RSH-CAM band edges of the host in our DFT code (16 atoms): 43 s on 16 vCPUs (AMD EPYC).", "DD-RSH-CAM relaxation of the host's own cell in our DFT code (16 atoms): 138 s on 8 vCPUs (AMD EPYC).", "DD-RSH-CAM band edges of the host in our DFT code (16 atoms): 245 s on 8 vCPUs (Intel Xeon).", "HSE06 single point of a reference in our DFT code, 2 runs (1 atoms): 30 to 34 s each on 8 vCPUs (AMD EPYC).", "r²SCAN single point, with a search for lower states, in our DFT code, 4 runs (80 atoms): 58 to 128 s each on 8 vCPUs (AMD EPYC, Intel Xeon).", "r²SCAN single point of a reference in our DFT code, 2 runs (1 atoms): 4 to 5 s each on 8 vCPUs (AMD EPYC)."]}